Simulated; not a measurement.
{"formula": "TlGeCl2F", "space_group": "P2_1/m", "property": "spin–orbit splittings at the band edges", "method": {"name": "r²SCAN with spin–orbit coupling", "program": "dft", "known_error": "In our tests on 11 semiconductors with no atom heavier than tellurium, r²SCAN's split-off energies were typically 5% under the measured ones (in Carrier and Wei, arXiv:cond-mat/0403409), while its gaps are usually too narrow, and its spin splittings have had only one test against measurement (Sakano et al., arXiv:1205.3005)."}, "notes": ["The bands, and so the gap, were made self-consistent with spin–orbit coupling, with no atom moved.", "The crystal has an inversion, which with time reversal keeps every level twofold, so no band's spins are split.", "Coordinates of k are in the reciprocal axes of the conventional cell.", "The remaining notes are on the crystal's structure and ground state.", "Without spin–orbit coupling, the gap in r²SCAN+rVV10 of a halide of Tl or Pb is typically about 10% too narrow.", "With spin–orbit coupling a gap in r²SCAN+rVV10 is usually too narrow, so it needn't be nearer the real one than the gap without."], "structure": {"cell": {"a": 5.156, "b": 7.414, "c": 7.767, "beta": 112.08}, "sites": [["Tl", "2e", 0.1407, 0.25, 0.2996], ["Ge", "2e", 0.5051, 0.25, 0.9154], ["Cl", "4f", 0.3608, 0.0173, 0.6914], ["F", "2e", 0.1742, 0.25, 0.9463]], "relaxed_in": "r²SCAN+rVV10", "starting_structure": "a calculated one, made by putting other elements into a structure from the Materials Project or the Crystallography Open Database and relaxing it with the learned potential PET-OMat"}, "values": {"r²SCAN_gap_without_the_coupling_eV": 3.55, "r²SCAN_gap_with_the_coupling_eV": 3.38, "valence_top_at": "near k = (0.5, 0.17, −0.5)", "conduction_bottom_at": "near k = (0.4, 0, −0.52)", "valence_spin_splitting_meV": 0, "valence_spin_splitting_coefficient_α_eV_Å": 0, "conduction_spin_splitting_meV": 0, "conduction_spin_splitting_coefficient_α_eV_Å": 0}, "ground_state": {"method": "r²SCAN+rVV10", "program": "dft", "energy_above_hull_meV_per_atom": 65, "magnetic_order": "none"}, "notes_on_the_results": {"notes": ["Without the coupling, neither edge is a threefold level that lies clear of the other bands, so no split-off energy is given."]}, "run_times": {"this_property": ["r²SCAN single point, 2 runs (10 atoms): 12 s (45 k-points) and 19 s (144 k-points) on 4 vCPUs (Intel Xeon).", "r²SCAN single point with band energies (10 atoms, 45 k-points, bands at 87 k-points): 8 s on 16 vCPUs (Intel Xeon).", "r²SCAN single point with band energies, 2 runs (10 atoms, 45 k-points): 13 s (bands at 20 k-points) and 15 s (bands at 25 k-points) on 4 vCPUs (Intel Xeon).", "r²SCAN+SOC single point with band energies (10 atoms, 45 k-points, with a search for the band edges over many further k-points): 27 s on 16 vCPUs (Intel Xeon).", "Together these used 13 vCPU-minutes."]}}